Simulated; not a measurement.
{"formula": "HfNiSi", "space_group": "F-43m", "property": "relaxed structure and formation energy", "method": {"name": "r²SCAN", "program": "dft", "known_error": "On alloys and other crystals with few anions or none in our tests, it missed measured formation enthalpies by 0.05 eV per atom and volumes by 1.5% on average. Its competing phases and elements may have used any of our builds. Put on one zero, their energies agreed within 0.13 meV per atom in nine of ten, but about one magnetic run in fifty ended in another state."}, "notes": ["A learned potential took the relaxation's first steps, and DFT finished it. No distortion of lower symmetry was looked for, except any that an order of spins or orbitals brings, so the crystal may be unstable against one.", "The values with spin–orbit coupling rest on a further run, with no atom moved. All the others leave it out.", "The hull is built from a list of measured and predicted phases of these elements, in the same method. Most of those were relaxed by a learned potential and then loosely by DFT, which in a few left the potential's cell as it was.", "In our tests the cohesive energies of 22 transition metals missed by 0.4 eV per atom on average, and a compound carries its elements' errors in proportion.", "The formation energy is relative to hcp Hf, ferromagnetic fcc Ni and diamond Si.", "In an intermetallic compound, boride, carbide or silicide of a transition metal, the gap in r²SCAN can be too wide as well as too narrow."], "values": {"formation_energy_eV_per_atom": -0.848, "energy_above_hull_meV_per_atom": 64, "cohesive_energy_eV_per_atom": 6.08, "band_gap_eV": 0.85, "gap_is_direct": false, "least_direct_gap_eV": 1.43, "density_g_per_cm3": 9.26, "volume_Å3_per_atom": 15.86, "magnetic_order": "none", "formation_energy_with_spin_orbit_eV_per_atom": -0.847, "band_gap_with_spin_orbit_eV": 0.8, "least_direct_gap_with_spin_orbit_eV": 1.28, "dimensions_of_bonding": 3, "is_polar": false, "nearest_neighbours_Å": {"Hf–Ni": 2.49, "Ni–Si": 2.49}, "neighbours": {"Hf": "4 Ni at 2.49 Å and 6 Si at 2.88 Å", "Ni": "4 Si at 2.49 Å and 4 Hf at 2.49 Å", "Si": "4 Ni at 2.49 Å and 6 Hf at 2.88 Å"}, "lowest_mixture_of_other_formulas": [{"formula": "Hf3Ni2Si3", "space_group": "Cmcm", "share_of_atoms": 0.721, "formation_energy_eV_per_atom": -0.904, "structure_is_from": "the Materials Project"}, {"formula": "Hf6Ni16Si7", "space_group": "Fm-3m", "share_of_atoms": 0.261, "formation_energy_eV_per_atom": -0.794, "structure_is_from": "the Materials Project"}, {"formula": "HfNi", "space_group": "Cmcm", "share_of_atoms": 0.018, "formation_energy_eV_per_atom": -0.5, "structure_is_from": "the Materials Project"}], "energy_above_that_mixture_meV_per_atom": 21}, "structure": {"cell": {"a": 5.753}, "sites": [["Hf", "4a", 0, 0, 0], ["Ni", "4c", 0.25, 0.25, 0.25], ["Si", "4b", 0.5, 0.5, 0.5]], "relaxed_in": "r²SCAN", "before_relaxation": {"source": "a guess, made by putting other elements into another crystal's structure, and relaxing or resizing it with learned potentials", "space_group": "F-43m", "cell": {"a": 5.74}, "sites": [["Hf", "4a", 0, 0, 0], ["Ni", "4c", 0.25, 0.25, 0.25], ["Si", "4b", 0.5, 0.5, 0.5]]}}, "notes_on_the_results": {"notes": ["The crystal lies 64 meV per atom above another structure of this formula, one from the Materials Project in space group Pnma. That structure has a formation energy of −0.912 eV per atom and 14.4 Å³ per atom, and is listed with 12 atoms in its primitive cell. On its own mesh of k-points, that structure's gap is zero in r²SCAN. The Materials Project or the COD lists a sample in that space group.", "The relaxed crystal is itself among the listed phases, one built by analogy with a form of HfNiSn.", "No moments survive from a start with parallel spins.", "The band gap is indirect, from a point near k = (0.11, 0.11, 0) to X. The least direct gap lies at X. Here k is in the reciprocal axes of the conventional cell."]}, "run_times": {"relaxation_and_ground_state": ["The learned potential PET-OMat, first guess at the structure, which DFT may not use (3 atoms): 7 s on 4 vCPUs (AMD EPYC).", "r²SCAN single point, 4 runs (3 atoms): from 4 s (9×9×9 k-mesh) to 5 s (1,024 k-points) on 4 vCPUs (Intel Xeon), summing to 18 s.", "r²SCAN relaxation (3 atoms, 7×7×7 k-mesh, 5 steps): 5 s on 4 vCPUs (Intel Xeon).", "r²SCAN single point with band energies, 2 runs (3 atoms, 8×8×8 k-mesh): 5 s (bands at 19 k-points) and 7 s (bands at 97 k-points) on 4 vCPUs (Intel Xeon).", "r²SCAN+SOC single point with band energies (3 atoms, 6×6×6 k-mesh, bands at 10 k-points): 6 s on 4 vCPUs (Intel Xeon).", "Together these used 3.2 vCPU-minutes."]}}